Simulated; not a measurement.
{"formula": "Sr2Cu2US5", "space_group": "C2/m", "property": "electronic permittivity and Born charges", "method": {"name": "HSE06 perturbation theory, with the ions held, on the structure from r²SCAN, in its magnetic order", "program": "dft", "known_error": "In our tests of HSE06 on 15 magnetic insulators, beside four in which it gave no value or didn't finish, the electronic permittivity was typically 6% from the measured one, and no crystal's mean error was much over 10%, except in two compounds of Eu, whose values were 20 and 51% too high."}, "notes": ["The indices and the reflectance, at normal incidence, hold well below the gap and above the vibrations, and the polarisability is by Clausius and Mossotti's relation. A single permittivity is a mean over directions, and the single index and the reflectance follow from the mean electronic permittivity. The principal indices are listed lowest first, and the birefringence is their spread.", "Tensors have x along a and y in the plane of a and b, and a Born tensor is that of the atom at its site's listed position, with a row for each direction of the field. An element's sites are numbered in the structure's order.", "The structure's stability wasn't tested in HSE06.", "The remaining notes are on the crystal's structure and ground state.", "A partly filled 5f shell has several states in r²SCAN, and a calculation can end in one that is up to 0.1 eV per atom above the lowest, with another gap and another ranking of the magnetic orders.", "The ground state's moments on uranium are the spins alone, without the orbital moments that spin–orbit coupling brings. The real moments on uranium, and their order, may be quite different, or they may vanish.", "r²SCAN puts the filled 5f levels of uranium too high and the empty ones too low, so the real gap may be much wider than r²SCAN's.", "The ground state's two gaps alone don't show whether spin–orbit coupling has inverted the bands.", "With spin–orbit coupling a gap in r²SCAN is usually too narrow, unless the bands are inverted, so it needn't be nearer the real one than the gap without.", "r²SCAN can choose the wrong magnetic order, or give one to a crystal that really has none."], "caution": "Some of these results are doubtful; see the notes after them.", "values": {"electronic_permittivity": 6.1, "refractive_index": 2.47, "principal_refractive_indices": [2.322, 2.528, 2.554], "birefringence": 0.232, "reflectance_below_the_gap": 0.18, "electronic_polarisability_Å3_per_formula_unit": 32.7, "electronic_permittivity_tensor": [[5.52, 0, -0.33], [0, 6.52, 0], [-0.33, 0, 6.26]], "born_charges_e": [{"site": "Sr", "mean": 2.76, "tensor": [[3.07, 0, 0.17], [0, 2.59, 0], [0.33, 0, 2.63]]}, {"site": "Cu", "mean": 0.55, "tensor": [[0.57, 0, -0.1], [0, 0.52, 0], [-0.32, 0, 0.54]]}, {"site": "U", "mean": 4.31, "tensor": [[2.64, 0, -0.18], [0, 5.53, 0], [-0.21, 0, 4.77]]}, {"site": "S1", "mean": -2.19, "tensor": [[-2.05, 0, 0.01], [0, -1.93, 0], [0.13, 0, -2.59]]}, {"site": "S2", "mean": -2.05, "tensor": [[-1.7, 0, -0.28], [0, -1.78, 0], [-0.55, 0, -2.67]]}, {"site": "S3", "mean": -2.32, "tensor": [[-2.23, 0, 0.29], [0, -3.12, 0], [0.58, 0, -1.59]]}]}, "structure": {"cell": {"a": 13.061, "b": 3.981, "c": 9.323, "beta": 116.04}, "sites": [["Sr", "4i", 0.1712, 0, 0.6996], ["Cu", "4i", 0.4408, 0, 0.6991], ["U", "2a", 0, 0, 0], ["S", "2d", 0, 0.5, 0.5], ["S", "4i", 0.1551, 0, 0.3065], ["S", "4i", 0.3842, 0, 0.0729]], "relaxed_in": "r²SCAN", "starting_structure": "a calculated one from the Materials Project"}, "ground_state": {"method": "r²SCAN", "program": "dft", "energy_above_hull_meV_per_atom": 0, "magnetic_order": "ferromagnetic", "kind_of_order_is_decided_in_this_method": false}, "notes_on_the_results": {"notes": ["Where the gap without exact exchange is narrow or closed, as it is here, HSE06's electronic permittivity can be far off.", "Spin–orbit coupling may invert the bands, and these values, which leave it out, could then be far off.", "The remaining notes are on the crystal's structure and ground state.", "The magnetic order is undecided, since the lowest states are too close to rank with confidence."]}, "run_times": {"this_property": ["HSE06 single point (10 atoms, 36 k-points, spin-polarised): 4.3 min on 16 vCPUs (AMD EPYC).", "HSE06 DFPT permittivity and Born charges with their ground state (10 atoms, 36 k-points, 128-point k-mesh for the field's response in a reduced basis, 360-point k-mesh for the sum of the electric susceptibility, 18-point k-mesh for the exact exchange in that response, spin-polarised): 94 min on 32 vCPUs (Intel Xeon).", "Together these used 51 vCPU-hours."]}}